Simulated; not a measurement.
{"formula": "Fe2CoSi", "space_group": "P4mm", "property": "magnetic ground state among collinear orders", "method": {"name": "r²SCAN", "program": "dft", "known_error": "On metals of V to Ni other than oxides and halides in our tests, it told rightly whether a magnet has a net moment or is an antiferromagnet in 82 of 96, made strong magnets' net moments 14% too large on average, and gave moments to 13 of 22 that have no magnetic order. Its competing phases and elements may have used any of our builds. Put on one zero, their energies agreed within 0.13 meV per atom in nine of ten, but about one magnetic run in fifty ended in another state."}, "notes": ["The moments are spins alone, and a site's is that within a sphere whose radius is about 0.4 of its atom's shortest bond.", "A label such as Fe1 counts that element's sites, in the structure's order.", "r²SCAN puts the magnetic metals Cr, Fe and Co too low in energy beside many of their compounds, so one that has been made can seem unstable, most of all where that element is among its competing phases.", "Plain r²SCAN's moments in the antiferromagnetic metals that we tested were about right where the measured ones are large, but 1 to 2 μB too high where those are about 2 μB or less. Plain r²SCAN also gives moments, small or large, to many metals that have no magnetic order."], "caution": "Some of these results are doubtful; see the notes after them.", "structure": {"cell": {"a": 2.836, "c": 5.447}, "sites": [["Fe", "1a", 0, 0, 0], ["Fe", "1b", 0.5, 0.5, 0.2536], ["Co", "1a", 0, 0, 0.5169], ["Si", "1b", 0.5, 0.5, 0.7608]], "relaxed_in": "r²SCAN", "starting_structure": "a calculated one from the Alexandria database"}, "values": {"magnetic_order": "antiferromagnetic", "kind_of_order_is_decided_in_this_method": true, "net_moment_μB_per_formula_unit": 0.0, "site_moments_μB": {"Fe1": [1.75, -1.75], "Fe2": [3.0, -3.0], "Co": [1.31, -1.31]}, "list_of_orders": [{"order": "the ground state's order (spins opposed in none of the Fe1–Fe2 pairs at 2.42 Å, all of the Co–Fe1 pairs at 2.68 Å and none of the Fe1–Fe1 pairs at 2.80 Å)", "energy_meV_per_magnetic_atom": -11.0}, {"order": "parallel spins", "energy_meV_per_magnetic_atom": 0}, {"order": "spins opposed in half of the Fe1–Fe2 pairs at 2.42 Å, none of the Co–Fe1 pairs at 2.68 Å and half of the Fe1–Fe1 pairs at 2.80 Å (0.9 μB on Co)", "energy_meV_per_magnetic_atom": 216}]}, "measured": ["Measured on Fe2CoSi (inverse Heusler Xa (Hg2CuTi type), F-43m): saturation moment per atom 1.248 μB.", "Measured on Fe2CoSi (F-43m): saturation moment per atom 1.22 μB (polycrystal, 5 K, SQUID magnetometry at 5 T).", "Measured on CoFe2Si (F-43m): saturation moment per atom 1.3 μB (polycrystal, 1.8 K, SQUID magnetometry)."], "ground_state": {"method": "r²SCAN", "program": "dft", "energy_above_hull_meV_per_atom": 102}, "notes_on_the_results": {"notes": ["By their coarse meshes of k-points, the list's energies can be several meV off.", "Another structure of this formula, one from the Materials Project in space group F-43m, lies 89 meV per atom below the crystal.", "Spins are parallel out to 2.47 Å, and opposed in all of the Co–Fe1 pairs at 2.63 Å and in none at 2.82 Å. The spins form (001) layers 1.4 to 2.6 Å apart, three up and three down.", "This is the lowest state found from 21 collinear starts. The list's distances and energies, per Fe or Co atom, are from rougher runs with fewer k-points, on the structure relaxed from parallel spins. With the two compared states relaxed and with the full k-points, this state lies 16.4 meV per Fe or Co atom below parallel spins. The list leaves out further states, from +218 up."]}}